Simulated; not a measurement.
{"formula": "C12H28Cd3N30O2", "space_group": "C2", "property": "spin–orbit splittings at the band edges", "method": {"name": "r²SCAN with spin–orbit coupling", "program": "dft", "known_error": "In our tests on 11 semiconductors with no atom heavier than tellurium, r²SCAN's split-off energies were typically 5% under the measured ones (in Carrier and Wei, arXiv:cond-mat/0403409), while its gaps are usually too narrow, and its spin splittings have had only one test against measurement (Sakano et al., arXiv:1205.3005)."}, "notes": ["The bands, and so the gap, were made self-consistent with spin–orbit coupling, with no atom moved.", "Coordinates of k are in the reciprocal axes of the conventional cell.", "The remaining notes are on the crystal's structure and ground state.", "The gap in r²SCAN+rVV10 is typically 20 to 30% too narrow, by our tests."], "caution": "The crystal's structure or ground state is in some doubt; see the notes after the results.", "structure": {"cell": {"a": 12.644, "b": 14.845, "c": 8.001, "beta": 116.65}, "sites": [["Cd", "2a", 0, -0.0173, 0], ["Cd", "4c", 0.0061, 0.409, 0.2604], ["C", "4c", 0.0116, 0.1949, 0.1397], ["C", "4c", 0.0076, 0.6279, 0.6367], ["C", "4c", 0.242, 0.5249, 0.2928], ["C", "4c", 0.2523, 0.5029, 0.0413], ["C", "4c", 0.2339, 0.2855, 0.8029], ["C", "4c", 0.2642, 0.3174, 0.5723], ["O", "4c", -0.0058, 0.9199, 0.2488], ["N", "2a", 0, 0.1376, 0], ["N", "2b", 0, 0.6853, 0.5], ["N", "4c", 0.0084, 0.2803, 0.0918], ["N", "4c", 0.0044, 0.5416, 0.59], ["N", "4c", 0.0241, 0.1661, 0.3119], ["N", "4c", 0.0198, 0.6567, 0.8083], ["N", "4c", 0.1428, 0.4816, 0.18], ["N", "4c", 0.1505, 0.4677, 0.0142], ["N", "4c", 0.1383, 0.3316, 0.6856], ["N", "4c", 0.1595, 0.3531, 0.5324], ["N", "4c", 0.1845, 0.7748, 0.2616], ["N", "4c", 0.1841, 0.0383, 0.7863], ["N", "4c", 0.2078, 0.0043, 0.0981], ["N", "4c", 0.2524, 0.7508, 0.0308], ["N", "4c", 0.1766, 0.831, 0.5357], ["N", "4c", 0.2321, 0.0479, 0.5282], ["H", "4c", -0.0438, 0.123, 0.2948], ["H", "4c", 0.0218, 0.2208, 0.3866], ["H", "4c", -0.0436, 0.7031, 0.7981], ["H", "4c", 0.0182, 0.6029, 0.8851], ["H", "4c", 0.0537, 0.9607, 0.7166], ["H", "4c", 0.063, 0.8988, 0.3643], ["H", "4c", 0.1244, 0.7786, 0.5376], ["H", "4c", 0.1695, 0.0968, 0.4682], ["H", "4c", 0.1691, 0.7293, 0.9432], ["H", "4c", 0.1949, 0.5532, 0.4926], ["H", "4c", 0.2108, 0.0689, 0.1433], ["H", "4c", 0.2371, 0.4659, 0.791], ["H", "4c", 0.2012, 0.2822, 0.0268], ["H", "4c", 0.2702, 0.3559, 0.3358]], "relaxed_in": "r²SCAN+rVV10", "starting_structure": "a measured one from the Crystallography Open Database"}, "values": {"r²SCAN_gap_without_the_coupling_eV": 3.29, "r²SCAN_gap_with_the_coupling_eV": 3.29, "valence_top_at": "near k = (0.25, 0, −0.46)", "conduction_bottom_at": "Γ", "valence_spin_splitting_meV": 0, "conduction_spin_splitting_meV": 0, "conduction_spin_splitting_coefficient_α_eV_Å": "under 0.05"}, "ground_state": {"method": "r²SCAN+rVV10", "program": "dft", "energy_above_hull_meV_per_atom": 77, "magnetic_order": "none"}, "notes_on_the_results": {"notes": ["Without the coupling, neither edge is a threefold level that lies clear of the other bands, so no split-off energy is given.", "Spins at the valence edge: the band's two branches lie within 1 meV of each other. The edge lies 0.159 Å⁻¹ from the zone-boundary point k = (0, 0, 0.5), where time reversal makes them meet, and 1.4 meV higher than the band there. That is more than the splitting, so the edge has been moved by something else, and no linear coefficient describes it.", "Spins at the conduction edge: the band's two branches lie within 1 meV of each other. Near Γ they have no splitting that is linear in k, or one with a coefficient under 0.05 eV Å. The fit gives about 0.008, which is too small to be resolved here.", "The remaining notes are on the crystal's structure and ground state.", "The crystal's relaxation moved far from the starting structure.", "Its volume ends 5% smaller than in the measured structure from which it began."]}, "run_times": {"this_property": ["r²SCAN single point, 2 runs (75 atoms): 15 s (18 k-points) and 34 s (60 k-points) on 16 vCPUs (AMD EPYC).", "r²SCAN single point with band energies, 2 runs (75 atoms, 18 k-points): 40 s (bands at 31 k-points) and 45 s (bands at 45 k-points) on 16 vCPUs (AMD EPYC).", "r²SCAN+SOC single point with band energies (75 atoms, 18 k-points, with a search for the band edges over many further k-points): 3.3 min on 16 vCPUs (AMD EPYC).", "Together these used 89 vCPU-minutes."]}}